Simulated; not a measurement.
{"formula": "K2LiNpBr6", "space_group": "P2_1/c", "property": "magnetic ordering temperature, exchange couplings and magnons", "method": {"name": "r²SCAN+U (U = 1 eV on Np) fit to collinear orders' energies, with a classical Monte Carlo", "program": "The DFT code and UppASD 6.0.2", "known_error": "Our tests had too few crystals with such spins to give its error."}, "notes": ["These values belong to the calculated collinear order, which may well not be the real one, and another order would have others.", "The couplings are from the energies of collinear orders, with the relaxed crystal held. 13 runs were made, in cells of up to 40 atoms. The k-meshes have 9 to 18 points.", "The Curie–Weiss temperature is much rougher than an ordering temperature, and can have the wrong sign where couplings compete.", "With the same couplings, quantum spins S would have mean-field and Curie–Weiss temperatures (S + 1)/S times as large as these classical ones.", "With a U the couplings and magnons may still be too strong. Classical spins order too low, which can hide that in the temperature.", "The remaining notes are on the crystal's structure and ground state.", "The ground state's moments on neptunium are the spins alone, without the orbital moments that spin–orbit coupling brings. The real moments on neptunium, and their order, may be quite different, or they may vanish.", "With spin–orbit coupling a gap in r²SCAN+U is usually too narrow, so it needn't be nearer the real one than the gap without.", "r²SCAN+U can choose the wrong magnetic order, or give one to a crystal that really has none."], "caution": "Some of these results are doubtful; see the notes after them.", "values": {"curie_temperature_K": null}, "structure": {"cell": {"a": 7.507, "b": 7.994, "c": 13.117, "beta": 124.35}, "sites": [["K", "4e", 0.2226, 0.0786, 0.7492], ["Li", "2a", 0, 0, 0], ["Np", "2d", 0.5, 0, 0.5], ["Br", "4e", 0.1341, 0.2009, 0.4461], ["Br", "4e", 0.2566, 0.6932, 0.452], ["Br", "4e", 0.3434, 0.0267, 0.2419]], "relaxed_in": "r²SCAN+U (U = 1 eV on Np)", "starting_structure": "a calculated one from the Alexandria database"}, "ground_state": {"method": "r²SCAN+U", "program": "dft", "energy_above_hull_meV_per_atom": 30, "magnetic_order": "ferromagnetic", "kind_of_order_is_decided_in_this_method": false}, "notes_on_the_results": {"notes": ["Because of the f moments of Np, none of the figures below is given as a value.", "They are fitted to E = −Σ J e·e over pairs of unit vectors, so a positive J favours parallel spins. There are 4 couplings, out to 8.0 Å, which take in those of longer bonds. The fit misses the energies by 0.00 meV per spin, where those energies span 0.14 meV per spin. The spins are Np 4.0 μB, by the orders' net moments. Spin–orbit coupling is left out, and the functional describes the f moments of Np badly, so what follows may be far from the truth.", "The chief couplings in meV, each with the first atom's number of such neighbours: Np–Np +0.01 (2 at 7.51 Å), +0.02 (4 at 7.68 Å), +0.01 (4 at 7.73 Å), +0.02 (2 at 7.99 Å).", "All of one atom's couplings add up to: Np +0.21 meV.", "In the model this order is stable against every small turn, so no spiral, canting or other order lies lower.", "In a classical Monte Carlo (UppASD) it orders at 0.63 K, against 0.80 K in mean field. The Curie–Weiss temperature is +0.80 K for these classical spins.", "Magnons, by UppASD's linear spin-wave theory without anisotropy: their band is 0.14 meV wide, and the stiffness D of ħω = Dq² is 1.0 meV Å², the geometric mean of three principal values that run from 0.78 to 1.3. That is an exchange stiffness A of 0.00 pJ/m.", "The remaining notes are on the crystal's structure and ground state.", "The magnetic order is undecided, since the lowest states are too close to rank with confidence. The spins lie 7.5 Å or more apart and hardly couple, so they would be paramagnetic at all but the lowest temperatures."]}, "run_times": {"this_property": ["r²SCAN+U single point, 12 runs (spin-polarised): from 31 s (20 atoms, 18 k-points) to 2.2 min (40 atoms, 12 k-points) on 16 vCPUs (Intel Xeon), summing to 18 min.", "r²SCAN+U single point (20 atoms, 18 k-points, spin-polarised): 1.9 min on 4 vCPUs (Intel Xeon).", "UppASD, classical Heisenberg Monte Carlo temperature scan with the model's ground state and spin waves (2 spins and 12 couplings per cell, supercells of some thousands of spins): 19 s on 16 vCPUs (AMD EPYC).", "Together these used 4.9 vCPU-hours."]}}